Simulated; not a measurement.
{"formula": "MgZnPtO4", "space_group": "Imma", "property": "surface energy and band edges", "of": {"face": "(0 0 1)", "terminations": ["Pt2O4, with Zn at 1.25 Å beneath it as cut", "Zn, with 2 O at 0.77 Å beneath it as cut"]}, "method": {"name": "r²SCAN on a slab, with HSE06 for the band edges that are marked so", "program": "dft", "known_error": "In our tests on ten faces, ionisation energies were on average 0.4 eV off in HSE06 and 0.8 in r²SCAN, and up to 1.1 and 1.7 too low (MgO), and seven faces' affinities 0.3 and 0.4 eV off on average, and up to 0.9 and 1.2; the surface energy is untested."}, "notes": ["The band edges are the crystal's own, and leave out the face's states in the gap, which either side may hold.", "The cut breaks 5.5 Mg–O (2.11 Å), 5.5 Pt–O (2.03 Å) and 5.5 Zn–O (2.06 Å) bonds per nm², for the two new faces together.", "The slab's two sides differ, so its energy and stress are their means, and any pair of numbers is in the order of the terminations.", "The slab is bare and stoichiometric. A learned potential (PET-OMat) chose its cut and starting positions, from which r²SCAN relaxed it, with its middle held. A reconstruction may have been missed.", "The values leave out spin–orbit coupling.", "The remaining notes are on the crystal's structure and ground state.", "The gap of an oxide of Zn, Cd, In or tetravalent Sn in r²SCAN is often half the real one."], "caution": "Some of these results are doubtful; see the notes after them.", "values": {"mean_surface_energy_J_per_m2": 1.52, "ionisation_energy_eV": [5.95, 4.77], "electron_affinity_eV": [4.59, 3.41], "ionisation_energy_hse06_eV": [6.76, 5.64], "electron_affinity_hse06_eV": [4.07, 2.94], "filled_surface_states_above_valence_top_eV": 0.27, "empty_surface_states_below_conduction_bottom_eV": 0.39, "mean_tensile_surface_stress_averaged_over_directions_N_per_m": 1.5, "outer_atoms_move_out_from_slab_middle_A": [{"O": -0.04, "Pt": -0.1}, {"Zn": -0.92}]}, "structure": {"cell": {"a": 5.913, "b": 6.125, "c": 8.488}, "sites": [["Mg", "4c", 0.25, 0.25, 0.25], ["Zn", "4e", 0, 0.25, 0.6479], ["Pt", "4a", 0, 0, 0], ["O", "8h", 0, 0.0215, 0.2384], ["O", "8i", 0.2263, 0.25, 0.0025]], "relaxed_in": "r²SCAN", "starting_structure": "a calculated one from the Alexandria database", "slab": {"atoms": 70, "thickness_A": 21.2, "surface_cell": {"a": 5.91, "b": 6.13, "gamma": 90.0}}}, "ground_state": {"method": "r²SCAN", "program": "dft", "energy_above_hull_meV_per_atom": 0, "magnetic_order": "none"}, "notes_on_the_results": {"notes": ["Relaxing forms new Zn–O bonds of 2.04 Å in place of severed ones.", "It moves Zn atoms by up to 1.9 Å, so the values are of a face that has rearranged, and may no longer end as it was cut."]}, "run_times": {"this_property": ["The learned potential PET-OMat, first guess at the structure, which DFT may not use (14 atoms): 8 s on 4 vCPUs (AMD EPYC).", "The learned potential PET-OMat, screening and relaxations of candidate slabs, 3 runs (at most 128 atoms): from 3.9 min (1 face) to 8.8 min (12 faces) on 16 vCPUs, summing to 17 min.", "r²SCAN single point, 13 runs: from 19 s (84 atoms, 4 k-points, cell with vacuum) to 5.8 min (70 atoms, 81 k-points, cell with vacuum) on 16 vCPUs, summing to 20 min.", "r²SCAN single point, 4 runs: from 9 s (14 atoms, 80 k-points) to 39 s (42 atoms, 9 k-points, cell with vacuum) on 4 vCPUs (Intel Xeon), summing to 72 s.", "r²SCAN single point, 3 runs: from 13 s (28 atoms, 128 k-points) to 31 s (84 atoms, 8 k-points, cell with vacuum) on 16 vCPUs, summing to 73 s.", "r²SCAN single point, 2 runs: 19 s (28 atoms, 40 k-points) and 27 s (14 atoms, 200 k-points) on 4 vCPUs (Intel Xeon).", "r²SCAN relaxation in a fixed cell (84 atoms, 6 k-points, cell with vacuum, 6 steps): 30 s on 16 vCPUs (AMD EPYC).", "r²SCAN relaxation in a fixed cell, 5 runs (cell with vacuum): from 16 s (42 atoms, 9 k-points, 5 steps) to 2.1 min (140 atoms, 6 k-points, 5 steps) on 16 vCPUs (Intel Xeon), summing to 6.5 min.", "r²SCAN single point with band energies, 3 runs (cell with vacuum): from 96 s (70 atoms, 25 k-points, bands at 22 k-points) to 6.5 min (140 atoms, 16 k-points, bands at 16 k-points) on 16 vCPUs (Intel Xeon), summing to 14 min.", "r²SCAN single point with band energies, 2 runs (14 atoms, bands at 1 k-point): 6 s (48 k-points) and 9 s (5×5×5 k-mesh) on 4 vCPUs (Intel Xeon).", "HSE06 single point with band energies (14 atoms, 5×5×5 k-mesh, bands at 2 k-points): 33 s on 16 vCPUs (Intel Xeon).", "HSE06 single point, 3 runs (cell with vacuum): from 2.0 min to 6.0 min (both of those: 84 atoms, 4 k-points) on 16 vCPUs (Intel Xeon), summing to 10 min.", "Together these used 19 vCPU-hours.", "These runs were for 5 cuts of its faces together."]}}